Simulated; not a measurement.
{"property": "binding energies and charge levels of a defect pair", "host": "4H-SiC", "formula": "SiC", "space_group": "P6_3mc", "defect": "B on a site of Si next to a vacancy of C", "symbol": "B_Si–v_C", "method": "The defects' values and the gaps are calculated by DFT, and not measured. The main ones are the hybrid HSE06's, with r²SCAN's beside them where those were obtained. The program is the DFT code, a plane-wave PAW code, at 420 eV, with one mean-value k-point in each supercell. In every functional the cell is held at r²SCAN's lattice, and the host's sites and the distances between them are r²SCAN's. At each charge r²SCAN relaxed many starts in the small cell (sites, bonds made or broken, spins and random moves), and the best of those in the main cell. HSE06 then relaxed the best few at the charges that might be stable, with further starts where a carrier might settle on one atom. In the main cell the lowest states' energies add r²SCAN's change from that k-point to a 2×2×2 mesh. Charged cells have Kumagai and Oba's correction (Phys. Rev. B 89, 195205), by our own code, with the static permittivity. Band edges are the perfect crystal's in the same functional, a hybrid's from a coarse mesh plus r²SCAN's change to a fine one, and they aren't shifted to the measured gap. As a check of the size, r²SCAN's lowest structures were relaxed again in the large cell. There is no spin–orbit coupling, dispersion term or vibrational energy. Each run's spin is collinear and fixed. Open shells with no net spin were tried only on dangling bonds in a covalent crystal, or where some moments had turned over by themselves. Holes on separate anions were mostly tried only with parallel spins, so their net spin is undecided.", "known_error": "Against 60 measured levels of pairs, most of them in Si and none a deep one in an oxide, this method's HSE06 missed by 0.09 eV on average and by at most 0.42, so close levels or spins may be in the wrong order, and 14 of the 60 came out metastable or at or beyond a band's edge. Against 18 measured binding energies HSE06 missed by 0.21 eV on average and by at most 0.74, nearly always binding too strongly. Other functionals' values weren't checked against measurements. Levels in wide-gap oxides and nitrides are probably less sure, since they move with the share of exact exchange. The large cell moved about 95% of r²SCAN's levels and bindings by 0.09 eV or less, though it tends to move a layered host's further. Searching 61 defects again, with three times the random moves, found a lower state in HSE06 for 5 of them, by 0.2 to 0.5 eV, and at 7 of 183 stable charges.", "definitions": "The two parts are nearest neighbours of their kinds of site, and an interstitial lies beside its partner or on an atom beside it. A binding energy is the separate parts' energy less the pair's, so it's positive where they attract. At a fixed charge the parts share it in the cheapest way that their counted states allow, which may leave a hole (h⁺) or an electron (e⁻) to the crystal. At a given Fermi level each has its own stable charge, and electrons come and go at that level. A neutral defect is the lowest of its neutral state and its charged ones with their carriers given to the crystal, at the band's edge or self-trapped. Each charge has the lowest sites, shape and spin that were found for it, so a level may join states on unlike sites. Levels are thermodynamic. Stable charges, structures and unlabelled values are HSE06's. A level at or just beyond an edge is of a localised state, and may lie inside the real gap, above all where HSE06's is too narrow. Another functional's values are for the same charges, from its own valence band, and may lie outside its own gap. They're left out where no such state was obtained in it, or its lowest isn't counted. A state isn't counted if a carrier has over 30% of its weight spread on the far half of the atoms, so shallow, hydrogen-like levels are missing, and such a donor or acceptor shows as charged across the gap. Nor is one in which the host breaks down at an extreme charge, by joining its anions with more holes than the parts bring or by further atoms leaving their sites, though most that have a milder charge's shape do count, as do most pairs with v_O at +2. Such states weren't searched in full. A state's energy is its cell's less the perfect cell's, with its electrons exchanged at the valence band's top and no reservoir for its atoms. Its nearest atoms are in Å from its middle. An atom's moment is the spin in its share of the cell, which can be a neighbour's dangling bond's. A small v is a vacancy.", "notes_with_values_in_HSE06_unless_they_name_another_method": [], "band_gap_eV": {"HSE06": 3.14, "r2SCAN": 2.6}, "binding_energies": {"at_fixed_charge": [{"reaction": "B_Si(-1) + v_C(+2) → B_Si–v_C(+1)", "binding_eV": {"HSE06": 2.32, "r2SCAN": 2.3, "r2SCAN_in_the_large_cell": 2.28}}, {"reaction": "B_Si(-1) + v_C(+1) → B_Si–v_C(0)", "binding_eV": {"HSE06": 1.83, "r2SCAN": 1.77, "r2SCAN_in_the_large_cell": 1.76}}, {"reaction": "B_Si(-1) + v_C(0) → B_Si–v_C(-1)", "binding_eV": {"HSE06": 0.92, "r2SCAN": 0.92, "r2SCAN_in_the_large_cell": 0.9}}], "by_fermi_level_in_HSE06": [{"fermi_level": "the valence band's top", "reaction": "B_Si(0) + v_C(+2) + e⁻ → B_Si–v_C(+1)", "binding_eV": {"HSE06": 2.02}}, {"fermi_level": "mid-gap", "reaction": "B_Si(-1) + v_C(+2) → B_Si–v_C(+1)", "binding_eV": {"HSE06": 2.32}}, {"fermi_level": "the conduction band's bottom", "reaction": "B_Si(-1) + v_C(-2) → B_Si–v_C(-1) + 2 e⁻", "binding_eV": {"HSE06": 0.09}}], "between_neutral_defects_in_HSE06": {"binding_eV": {"HSE06": 3.28}, "with_their_carriers_in_the_crystal": []}, "further_apart_in_r2SCAN": {"charge": -1, "about": "Some pairings beyond nearest neighbours, on the nearest pair's kinds of site, each relaxed once at its spin, with no search. A negative energy means that it's bound more strongly.", "pairings": [{"sites_apart_Å": 3.61, "energy_above_the_nearest_pair_eV": {"r2SCAN": 1.08}}]}}, "stable_charges_in_HSE06": [1, 0, -1], "charge_transition_levels": [{"transition": "(+1/0)", "above_valence_band_eV": {"HSE06": 2.15, "r2SCAN": 1.73, "r2SCAN_in_the_large_cell": 1.73}, "below_conduction_band_in_HSE06_eV": 0.99}, {"transition": "(0/-1)", "above_valence_band_eV": {"HSE06": 2.66, "r2SCAN": 2.3, "r2SCAN_in_the_large_cell": 2.29}, "below_conduction_band_in_HSE06_eV": 0.48}], "parts_alone": {"B_Si": {"stable_charges_in_HSE06": [0, -1], "charge_transition_levels": [{"transition": "(0/-1)", "above_valence_band_eV": {"HSE06": 0.29}, "below_conduction_band_in_HSE06_eV": 2.85}], "levels_at_or_just_beyond_an_edge_in_HSE06": [{"transition": "(+1/0)", "above_valence_band_eV": {"HSE06": -0.08}, "below_conduction_band_in_HSE06_eV": 3.22}]}, "v_C": {"stable_charges_in_HSE06": [2, 1, 0, -1, -2], "charge_transition_levels": [{"transition": "(+2/+1)", "above_valence_band_eV": {"HSE06": 1.66, "r2SCAN": 1.21, "r2SCAN_in_the_large_cell": 1.21}, "below_conduction_band_in_HSE06_eV": 1.48}, {"transition": "(+1/0)", "above_valence_band_eV": {"HSE06": 1.75, "r2SCAN": 1.45, "r2SCAN_in_the_large_cell": 1.42}, "below_conduction_band_in_HSE06_eV": 1.39}, {"transition": "(0/-1)", "above_valence_band_eV": {"HSE06": 2.72, "r2SCAN": 2.23, "r2SCAN_in_the_large_cell": 2.26}, "below_conduction_band_in_HSE06_eV": 0.42}, {"transition": "(-1/-2)", "above_valence_band_eV": {"HSE06": 2.74, "r2SCAN": 2.35, "r2SCAN_in_the_large_cell": 2.34}, "below_conduction_band_in_HSE06_eV": 0.4}]}}, "states": [{"method": "HSE06, with r²SCAN's change to the finer mesh in its energy", "charge": 3, "stable_for_fermi_levels_eV": null, "net_spin_μB": 0, "structure": "One B lies 0.47 Å from a 4-fold site of Si, with 3 C at 1.63 Å. A 4-fold site of C is empty, 2.36 Å from the B.", "energy_eV": {"HSE06": 734.291}, "of_which_Kumagai_Oba_correction_eV": 0.998}, {"method": "HSE06, with r²SCAN's change to the finer mesh in its energy", "charge": 2, "stable_for_fermi_levels_eV": null, "net_spin_μB": 1, "structure": "One B lies 0.46 Å from a 4-fold site of Si, with 3 C at 1.63 Å. A 4-fold site of C is empty, 2.34 Å from the B. Its largest moments, in μB, are 0.20 on Si, 0.19 on Si and 0.17 on Si.", "energy_eV": {"HSE06": 734.072}, "of_which_Kumagai_Oba_correction_eV": 0.369}, {"method": "HSE06, with r²SCAN's change to the finer mesh in its energy", "charge": 1, "stable_for_fermi_levels_eV": [0.0, 2.15], "net_spin_μB": 0, "structure": "One B lies 0.46 Å from a 4-fold site of Si, with 3 C at 1.63 to 1.64 Å. A 4-fold site of C is empty, 2.35 Å from the B.", "energy_eV": {"HSE06": 733.766}, "of_which_Kumagai_Oba_correction_eV": 0.036, "nearest_atoms": ["B 0.00 0.00 -1.18", "C -1.41 -0.81 -1.34", "C 0.00 1.63 -1.34", "C 1.41 -0.82 -1.34", "Si -1.55 -0.90 1.85", "Si 1.56 -0.90 1.85", "Si 0.00 1.80 1.86"], "next_state_found": {"method": "HSE06, with r²SCAN's change to the finer mesh in its energy", "higher_by_eV": {"HSE06": 0.03}, "net_spin_μB": 0, "structure": "One B lies 0.46 Å from a 4-fold site of Si, with 3 C at 1.63 to 1.64 Å. A 4-fold site of C is empty, 2.35 Å from the B."}}, {"method": "HSE06, with r²SCAN's change to the finer mesh in its energy", "charge": 0, "stable_for_fermi_levels_eV": [2.15, 2.66], "net_spin_μB": 1, "structure": "One B lies 0.46 Å from a 4-fold site of Si, with 3 C at 1.63 to 1.64 Å. A 4-fold site of C is empty, 2.34 Å from the B. Its largest moments, in μB, are 0.40 on Si and 0.10 on Si.", "energy_eV": {"HSE06": 735.918}, "of_which_Kumagai_Oba_correction_eV": 0, "nearest_atoms": ["B 0.00 1.10 0.39", "C -1.40 1.53 -0.33", "C 1.40 1.53 -0.33", "C 0.00 0.71 1.98", "Si 1.39 -2.03 0.26", "Si -1.39 -2.04 0.26", "Si 0.00 -1.12 -2.36"], "next_state_found": {"method": "HSE06, with r²SCAN's change to the finer mesh in its energy", "higher_by_eV": {"HSE06": 0.05}, "net_spin_μB": 1, "structure": "One B lies 0.45 Å from a 4-fold site of Si, with 3 C at 1.63 to 1.64 Å. A 4-fold site of C is empty, 2.33 Å from the B. Its largest moments, in μB, are 0.36 on Si and 0.13 on Si."}}, {"method": "HSE06, with r²SCAN's change to the finer mesh in its energy", "charge": -1, "stable_for_fermi_levels_eV": [2.66, 3.14], "net_spin_μB": 0, "structure": "One B lies 0.46 Å from a 4-fold site of Si, with 3 C at 1.63 to 1.64 Å. A 4-fold site of C is empty, 2.34 Å from the B. Of the host's other atoms, these have drawn together: Si–Si from 3.08 to 2.56 Å.", "energy_eV": {"HSE06": 738.579}, "of_which_Kumagai_Oba_correction_eV": 0.27, "nearest_atoms": ["B 0.00 1.11 0.39", "Si 1.20 -1.98 0.17", "C -1.40 1.53 -0.32", "C 1.40 1.54 -0.32", "C -0.01 0.71 1.98", "Si -1.36 -2.08 0.35", "Si 0.10 -1.14 -2.27"], "next_state_found": {"method": "HSE06, with r²SCAN's change to the finer mesh in its energy", "higher_by_eV": {"HSE06": 0.03}, "net_spin_μB": 0, "structure": "One B lies 0.45 Å from a 4-fold site of Si, with 3 C at 1.63 to 1.64 Å. A 4-fold site of C is empty, 2.34 Å from the B."}}, {"method": "HSE06, with r²SCAN's change to the finer mesh in its energy", "charge": -2, "stable_for_fermi_levels_eV": null, "net_spin_μB": 1, "structure": "One B lies 0.46 Å from a 4-fold site of Si, with 3 C at 1.66 to 1.67 Å. A 4-fold site of C is empty, 2.35 Å from the B. Of the host's other atoms, these have drawn together: Si–Si from 3.08 to 2.58 Å and Si–Si from 3.08 to 2.58 Å. Its largest moments, in μB, are 0.35 on B.", "energy_eV": {"HSE06": 742.022}, "of_which_Kumagai_Oba_correction_eV": 0.86}], "search": {"charges_tried": [-3, -2, -1, 0, 1, 2, 3], "r2SCAN_relaxations_in_the_small_cell": 326, "r2SCAN_relaxations_in_the_main_cell": 70, "HSE06_relaxations": 20}, "host_crystal": {"lattice": "relaxed in r²SCAN", "primitive_cell_Å": ["3.0775 0.0000 0.0000", "-1.5388 2.6652 0.0000", "0.0000 0.0000 10.0765"], "atoms_Å": ["Si 0.0000 0.0000 10.0762", "Si 0.0000 0.0000 5.0380", "Si 0.0000 1.7768 2.5194", "Si 1.5388 0.8884 7.5577", "C 0.0000 0.0000 1.8885", "C 0.0000 0.0000 6.9268", "C 0.0000 1.7768 4.4143", "C 1.5388 0.8884 9.4526"], "static_permittivity_in_r2SCAN_xx_yy_zz": [9.7, 9.7, 10.4], "supercells": {"small": {"atoms": 96, "nearest_image_Å": 10.7}, "main": {"atoms": 160, "nearest_image_Å": 12.3, "matrix": [[0, 4, 0], [2, -1, -1], [-5, -2, 0]], "k_point": [0.188, 0.145, 0.25]}, "large": {"atoms": 320, "nearest_image_Å": 15.9}}}, "run_times": ["search of many r²SCAN relaxations, four at a time, in the small cell, 12 runs (95 to 96 atoms): 429 to 952 s each on 16 vCPUs (AMD EPYC).", "r²SCAN relaxation, in the main cell, 72 runs: 28 to 352 s each on 8 vCPUs (AMD EPYC).", "HSE06 band edges, in the primitive cell (8 atoms): 8 s on 32 vCPUs (AMD EPYC).", "r²SCAN band edges, in the primitive cell, 2 runs (8 atoms): 6 to 10 s each on 32 vCPUs (AMD EPYC).", "HSE06 relaxation, in the main cell, 21 runs: 5 to 10 s each on one H100.", "r²SCAN single point, in the main cell on 2×2×2 k-points, 34 runs: 28 to 98 s each on 16 vCPUs (AMD EPYC, Intel Xeon).", "r²SCAN single point, in the main cell, 14 runs: 17 to 59 s each on 8 vCPUs (AMD EPYC).", "r²SCAN relaxation, in the large cell: 31 s on 32 vCPUs (AMD EPYC).", "r²SCAN relaxation, in the large cell, 3 runs: 5 to 6 s each on one H100."]}